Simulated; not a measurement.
{"formula": "LaVF6", "space_group": "Fm-3m", "property": "relaxed structure and formation energy", "method": {"name": "r²SCAN+U (U = 1 eV on V)", "program": "dft", "known_error": "On oxides and halides with a U in our tests, it missed measured formation enthalpies by 0.03 eV per atom and volumes by 1% on average. Its competing phases and elements may have used one too. Put on one zero, their energies agreed within 0.13 meV per atom in nine of ten, but about one magnetic run in fifty ended in another state."}, "notes": ["A learned potential took the relaxation's first steps, and DFT finished it. No distortion of lower symmetry was looked for, except any that an order of spins or orbitals brings, so the crystal may be unstable against one.", "The hull is built from a list of measured and predicted phases of these elements, in the same method. Most of those were relaxed by a learned potential and then loosely by DFT, which in a few left the potential's cell as it was.", "The energies of the metals with a U, and of O₂, F₂ and Cl₂, each have a shift that is fitted to measured formation enthalpies.", "In our tests on fluorides of Cr and Co, the method favoured the metal's higher valence by about 0.2 eV per metal atom, which bears on the energy above the hull.", "The formation energy is relative to double hcp La, V's fitted energy and F₂'s fitted energy.", "Our list of phases has no other structure of this formula, so none was compared.", "In our tests on five chlorides and bromides, the gap in r²SCAN with a U was up to 1.5 eV too narrow. We have tested no fluoride, whose gap may be several eV too narrow.", "r²SCAN+U can choose the wrong magnetic order, or give one to a crystal that really has none."], "caution": "Some of these results are doubtful; see the notes after them.", "structure": {"cell": {"a": 8.547}, "sites": [["La", "4a", 0, 0, 0], ["V", "4b", 0.5, 0.5, 0.5], ["F", "24e", 0.2728, 0, 0]], "relaxed_in": "r²SCAN+U (U = 1 eV on V)", "before_relaxation": {"source": "a calculated one from the Alexandria database", "space_group": "Fm-3m", "cell": {"a": 8.617}, "sites": [["La", "4a", 0, 0, 0], ["V", "4b", 0.5, 0.5, 0.5], ["F", "24e", 0.2707, 0, 0]]}}, "values": {"formation_energy_eV_per_atom": -3.765, "energy_above_hull_meV_per_atom": 93, "band_gap_eV": 1.75, "gap_is_direct": false, "least_direct_gap_eV": 1.9, "density_g_per_cm3": 3.23, "volume_Å3_per_atom": 19.51, "magnetic_order": "ferromagnetic", "kind_of_order_is_decided_in_this_method": false, "net_moment_μB_per_formula_unit": 2.0, "dimensions_of_bonding": 3, "is_polar": false, "nearest_neighbours_Å": {"V–F": 1.94, "La–F": 2.33}, "neighbours": {"La": "6 F at 2.33 Å [LaF₆ octahedron]", "V": "6 F at 1.94 Å [VF₆ octahedron]", "F": "1 V at 1.94 Å and 1 La at 2.33 Å"}, "lowest_mixture_of_other_formulas": [{"formula": "LaF3", "space_group": "P-3c1", "share_of_atoms": 0.5, "formation_energy_eV_per_atom": -4.524, "structure_is_from": "the Materials Project"}, {"formula": "VF3", "space_group": "R-3c", "share_of_atoms": 0.5, "formation_energy_eV_per_atom": -3.192}], "energy_above_that_mixture_meV_per_atom": 93}, "notes_on_the_results": {"notes": ["Another state ties with parallel spins, which are shown by convention.", "The lowest orders that were compared lie within 1 meV per magnetic atom of each other, so in this method the crystal would order only below about 10 K, if at all, unless other pairs of spins couple more strongly.", "Through its 6 F, La shares corners with 6 V. Through its 6 F, V shares corners with 6 La.", "The magnetic order is undecided, since the lowest states are too close to rank with confidence.", "The gap depends on the order: in r²SCAN+U and on the same k-points, another state, with opposed spins and no net moment, has a gap that is 0.09 eV wider.", "Occupations of the d shells' natural orbitals, out of 1 for each spin, with U = 1 eV on V: V, majority 0.99 × 2, 0.19 × 2, 0.10 and minority 0.17 × 2, 0.08, 0.07 × 2.", "The electrons with a U may settle in several states, and this is the lowest that a search found in this cell. The orbitals with a U have less symmetry than the starting structure, and the atoms were free to follow.", "The band gap is indirect, from X to Γ. Both edges of the gap belong to the majority spin. The least direct gap within one spin lies at X."]}, "run_times": {"relaxation_and_ground_state": ["The learned potential PET-OMat, first guess at the structure, which DFT may not use (8 atoms): 11 s on 4 vCPUs (AMD EPYC).", "r²SCAN+U single point, 2 runs (8 atoms, 4×4×4 k-mesh): 7 s (light settings) and 8 s (spin-polarised) on 4 vCPUs (AMD EPYC).", "r²SCAN+U search for the lowest filling of the orbitals, 3 runs (8 atoms, 16 k-points, spin-polarised, light settings): 7 to 32 s each on 4 vCPUs (AMD EPYC), summing to 57 s.", "r²SCAN+U single point, 10 runs (spin-polarised): from 7 s (8 atoms, 4×4×4 k-mesh, light settings) to 19 s (16 atoms, 32 k-points, light settings) on 4 vCPUs (AMD EPYC), summing to 1.9 min.", "r²SCAN+U relaxation, 3 runs (8 atoms, 4×4×4 k-mesh, spin-polarised): from 9 s (2 steps) to 18 s (5 steps) on 4 vCPUs (AMD EPYC), summing to 42 s.", "r²SCAN+U relaxation, 2 runs (spin-polarised, 2 steps): 10 s (8 atoms, 6×6×6 k-mesh) and 11 s (16 atoms, 108 k-points) on 16 vCPUs (AMD EPYC).", "r²SCAN+U single point with band energies (8 atoms, 6×6×6 k-mesh, bands at 60 k-points, spin-polarised): 8 s on 16 vCPUs (AMD EPYC).", "r²SCAN+U single point with band energies (8 atoms, 6×6×6 k-mesh, bands at 30 k-points, spin-polarised): 20 s on 4 vCPUs (AMD EPYC).", "Together these used 25 vCPU-minutes."]}}